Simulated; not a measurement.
{"formula": "MgGa", "space_group": "C2/m", "property": "Bader charges", "method": {"name": "r²SCAN, with Bader's analysis of the density", "program": "our DFT code", "known_error": "In our tests on over 100 crystals, our DFT code's and VASP's mean charges of an element differed by 0.01 e in the median, and by about 0.3 e at most, in perchlorates, where our DFT code's match a calculation with all the electrons."}, "notes": ["A Bader charge is not an oxidation state: in a salt it's usually smaller, and in an alloy it also counts how the atoms share the space.", "Our own script averages the atoms' charges, and gives any maximum of the density on a bond between two like atoms of a non-metal or metalloid to those atoms.", "Electrons between the atoms, as in an electride, count as an atom's unless the density has a maximum there."], "caution": "The crystal's structure or ground state is in some doubt; see the notes after the results.", "values": {"mean_charges_e": {"Mg": 1.51, "Ga": -1.51}, "mean_basin_volumes_Å3": {"Mg": 7.0, "Ga": 30.6}}, "structure": {"cell": {"a": 19.797, "b": 3.082, "c": 4.931, "beta": 93.71}, "sites": [["Mg", "4i", 0.07, 0, 0.3544], ["Mg", "4i", 0.1786, 0, 0.8844], ["Ga", "4i", 0.3036, 0, 0.6184], ["Ga", "4i", 0.4482, 0, 0.1566]], "relaxed_in": "r²SCAN", "starting_structure": "a calculated one from the Alexandria database"}, "ground_state": {"method": "r²SCAN", "program": "our DFT code", "energy_above_hull_meV_per_atom": 53, "magnetic_order": "none"}, "notes_on_the_results": {"notes": ["The remaining notes are on the crystal's structure and ground state.", "The crystal lies 53 meV per atom above another structure of this formula, one built by analogy with a form of CaGa, in space group Cmcm.", "Another structure of this formula, one from the Materials Project in space group I4_1/a, lies 45 meV per atom below the crystal."]}, "run_times": {"this_property": ["Our DFT code, r²SCAN single point with Bader charges (8 atoms, 640 k-points): 14 s on 16 vCPUs (Intel Xeon)."]}}